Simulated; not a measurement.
{"material": "amorphous Ge₄₈Sb₁₄Te₃₈", "nominal_atomic_percent": {"Ge": 48.0, "Sb": 14.0, "Te": 38.0}, "how_its_cells_were_made": "A learned potential (a NEP) cooled 6 melts of about 100 atoms (starting temperature 1200 K) at 0.7 K/ps, under 0.3 GPa, and another, PET-MAD, annealed them. VASP, in r²SCAN+rVV10 without spin, then relaxed each glass's atoms and volume at 0 K. The melts were cooled under a load, which was chosen to bring six trial glasses near their measured densities. So fast a quench leaves more disorder than a real glass has, and the composition may really crystallise or unmix.", "cell": "Number 2 of 6. One cell's values scatter about the glass's.", "atoms_in_the_cell": {"Ge": 48, "Sb": 14, "Te": 38}, "structure": {"method": "A learned potential's quench, last relaxed in r²SCAN+rVV10 by our DFT code.", "cubic_cell_side_angstrom": 14.442, "positions_angstrom": {"Ge": [[11.75, 10.56, 11.48], [6.87, 13.16, 5.55], [5.97, 7.49, 6.86], [5.87, 3.77, 11.6], [5.92, 4.5, 13.99], [6.15, 9.46, 2.71], [5.92, 2.61, 1.23], [0.88, 12.33, 11.73], [5.72, 5.46, 5.5], [0.98, 3.96, 12.24], [4.75, 8.49, 13.93], [0.07, 7.77, 9.92], [7.08, 7.23, 2.15], [13.51, 0.16, 8.7], [6.24, 9.4, 5.31], [14.32, 13.34, 0.57], [11.76, 9.33, 7.76], [14.07, 5.06, 1.79], [8.39, 11.18, 8.23], [8.02, 11.01, 5.78], [6.72, 2.31, 3.69], [9.88, 13.18, 8.5], [8.74, 1.48, 11.47], [13.26, 9.8, 9.68], [12.27, 10.78, 13.94], [14.09, 4.06, 10.13], [0.9, 7.87, 5.31], [3.87, 3.92, 6.06], [10.67, 4.54, 12.67], [14.11, 7.9, 13.65], [12.99, 7.75, 4.37], [6.04, 13.75, 7.86], [12.08, 11.05, 6.02], [1.01, 4.72, 8.22], [9.09, 1.1, 8.99], [12.48, 2.28, 9.54], [9.52, 9.1, 8.74], [3.17, 1.33, 9.37], [9.54, 10.1, 3.95], [2.67, 5.74, 11.92], [1.54, 7.89, 11.87], [11.91, 13.25, 7.11], [1.22, 7.18, 7.77], [7.05, 13.43, 2.34], [2.66, 9.13, 3.83], [3.6, 9.3, 11.89], [3.17, 3.62, 8.41], [0.7, 10.67, 3.1]], "Sb": [[12.77, 14.26, 4.76], [7.28, 9.39, 13.06], [3.37, 13.93, 1.1], [0.21, 2.5, 2.75], [3.27, 2.34, 1.68], [4.46, 5.37, 9.96], [6.09, 11.59, 9.57], [8.03, 6.1, 14.26], [8.51, 0.33, 4.16], [3.72, 5.94, 14.37], [3.7, 8.38, 8.22], [2.2, 1.74, 13.44], [13.93, 3.95, 6.18], [12.21, 10.14, 3.23]], "Te": [[12.5, 6.11, 10.35], [8.31, 4.05, 10.77], [4.89, 6.07, 3.1], [11.87, 5.82, 2.99], [0.97, 0.6, 10.63], [11.98, 6.97, 6.69], [0.93, 7.35, 1.57], [13.39, 5.04, 13.7], [1.19, 13.38, 3.01], [4.87, 12.9, 3.75], [8.14, 11.04, 1.75], [3.41, 13.76, 7.76], [4.91, 1.3, 11.43], [6.46, 0.29, 0.08], [8.26, 6.89, 8.04], [4.04, 10.2, 1.35], [13.99, 1.54, 0.21], [3.54, 11.94, 12.07], [3.85, 10.38, 6.12], [9.58, 3.92, 0.67], [6.84, 1.77, 7.87], [8.78, 7.5, 4.12], [0.86, 11.3, 9.24], [11.85, 2.18, 3.58], [0.47, 10.5, 13.89], [11.41, 8.68, 0.76], [11.63, 13.01, 0.69], [10.64, 2.95, 7.83], [7.93, 4.17, 5.07], [1.75, 4.91, 4.68], [11.36, 1.95, 11.97], [5.99, 8.4, 10.78], [0.36, 1.18, 6.46], [7.38, 12.1, 12.03], [9.95, 8.65, 11.29], [0.32, 10.7, 5.83], [11.11, 13.03, 10.87], [4.39, 1.68, 4.86]]}}, "density": {"method": "The volume that VASP's r²SCAN+rVV10 gave after the learned potential's quench.", "known_error": "It was about 4% under the measured density in 32 chalcogenide glasses and films.", "g_per_cm3": 5.53}, "thermal_conductivity": {"method": "Calculated by the harmonic theory of Allen and Feldman, in r²SCAN+rVV10 without spin, by our plane-wave PAW DFT code. That relaxed the cell's atoms again at its volume, to 0.003 eV/Å, and found its force constants by perturbation theory, at 300 eV and Γ. They were interpolated to 4×4×4 wavevectors. The long-ranged forces of the Born charges are left out in this cell, where the filled and empty levels at that k-point, which may be a defect's, lie within 0.5 eV, and the levels there are smeared by 0.05 eV. A mode's diffusivity sums its couplings to the others by the heat flux, and we gave that sum's delta function a Gaussian's standard deviation of 0.36 meV, which is four spacings of the lower half of the modes. The modes have Bose–Einstein statistics, and the structure is frozen at every temperature. Anharmonicity, the long free paths of sound waves, any electrons' heat and a film's interfaces are left out.", "known_error": "It usually reads low, and it failed its check on changes. For about 35 chalcogenide glasses and films at room temperature, it gave a median of about 0.75 of the measured value, and 0.6 to 1.15 for eight in ten. Most bulk selenides read about 0.7, as did Ge₂Sb₂Te₅, the best-measured film, while one laboratory's films and two Te-rich glasses mostly read high. It followed the changes among bulk Ge–Ga–Se glasses, but among like tellurides it did worse than assuming none. Other temperatures are unchecked, and many such glasses soften or crystallise below 600 K.", "at_300_k_w_per_m_k": 0.17, "along_x_y_and_z_at_300_k_w_per_m_k": [0.157, 0.175, 0.178], "by_temperature_w_per_m_k": {"100 K": 0.157, "150 K": 0.165, "200 K": 0.168, "250 K": 0.169, "300 K": 0.17, "400 K": 0.171, "500 K": 0.171, "600 K": 0.172}}, "run_times": ["r²SCAN+rVV10 relaxation, perturbation theory and Allen–Feldman sums in our DFT code (100 atoms): 960 s on 16 vCPUs (AMD EPYC)."]}